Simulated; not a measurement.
{"series": "CH2CCHCC*, on the clean faces of conductors", "what_changes": "the face", "about": "These values are gathered from the members' own records, and the series may have further members that aren't given here. A pair of members is compared in the methods that have both. The methods disagree on it if two put it in opposite orders, each by more than any stated margin, and it's otherwise too close to tell if one is within that margin. Signs are counted likewise. A percentage is null where the mean size is within the margin. Agreement between methods doesn't show that they're right.", "quantities": [{"quantity": "the energy of 5 CH4(g) → CH2CCHCC* + 8.5 H2(g), in eV", "methods_and_checks": ["Plane-wave PAW DFT. rev-vdW-DF2 made the structures and vibrations, from starts that learned potentials proposed, and r²SCAN+rVV10, optB88-vdW and RPBE are single points on those structures. optB88-vdW is close kin to rev-vdW-DF2, so their agreement shows little, and RPBE has no dispersion, so it binds large fragments too weakly. A star marks what is adsorbed. Each fragment is alone in its cell on a clean face, where a film that grows is crowded and rough. Energies are electronic, with no zero-point energy unless they say so. Against 9 binding energies of H, O and small molecules on Ru, Rh and Ir, derived from measurements, the mean absolute error was 0.33 eV (29% of the mean size) in rev-vdW-DF2, 0.49 (43%) in r²SCAN+rVV10, 0.33 (29%) in optB88-vdW and 0.29 (25%) in RPBE. In rev-vdW-DF2, all of them were too strong. RPBE's error is mostly that of NH₃ and two alkanes, which it binds too weakly or not at all. In rev-vdW-DF2, 7 differences between them of over 0.2 eV (0.61 on average) were 25% off, and 100% had the right sign. So rev-vdW-DF2 missed our pass mark (0.2 eV and 25%, with differences under 50% off and 85% right in sign). Trends between faces are barely tested. No measured case had a halogen, a precursor or a large ligand, or was on Mo or a compound."], "members": [{"member": "NiAl(100)", "rev-vdW-DF2": 5.76, "r²SCAN+rVV10": 6.44, "optB88-vdW": 5.63, "RPBE": 7.27}, {"member": "NiAl(110)", "rev-vdW-DF2": 6.88, "r²SCAN+rVV10": 7.44, "optB88-vdW": 6.88, "RPBE": 8.57}, {"member": "RhAl(110)", "rev-vdW-DF2": 7.05, "r²SCAN+rVV10": 7.79, "optB88-vdW": 7.05, "RPBE": 8.69}, {"member": "ScSi(010)", "rev-vdW-DF2": 6.62, "r²SCAN+rVV10": 7.43, "optB88-vdW": 6.43, "RPBE": 8.06}, {"member": "η₂-CuAl(001)", "rev-vdW-DF2": 6.68, "r²SCAN+rVV10": 7.61, "optB88-vdW": 6.39, "RPBE": 8.01}], "agreement": {"margin": 0.05, "all methods but RPBE": {"on_each_member's_sign": {"agree": 5, "disagree": 0}, "on_each_pair's_order": {"agree": 7, "disagree": 1, "too_close_to_tell": 2}}, "all methods": {"on_each_member's_sign": {"agree": 5, "disagree": 0}, "on_each_pair's_order": {"agree": 7, "disagree": 1, "too_close_to_tell": 2}}, "r²SCAN+rVV10 against rev-vdW-DF2": {"on_each_member's_sign": {"agree": 5, "disagree": 0}, "on_each_pair's_order": {"agree": 8, "disagree": 1, "too_close_to_tell": 1}, "mean_difference": 0.744, "mean_absolute_difference_as_percent_of_the_mean_size": 11.3, "mean_absolute_difference_in_changes_between_members_as_percent_of_their_mean_size": 30.6}, "optB88-vdW against rev-vdW-DF2": {"on_each_member's_sign": {"agree": 5, "disagree": 0}, "on_each_pair's_order": {"agree": 9, "disagree": 0, "too_close_to_tell": 1}, "mean_difference": -0.122, "mean_absolute_difference_as_percent_of_the_mean_size": 1.8, "mean_absolute_difference_in_changes_between_members_as_percent_of_their_mean_size": 27.1}, "RPBE against rev-vdW-DF2": {"on_each_member's_sign": {"agree": 5, "disagree": 0}, "on_each_pair's_order": {"agree": 9, "disagree": 0, "too_close_to_tell": 1}, "mean_difference": 1.52, "mean_absolute_difference_as_percent_of_the_mean_size": 23.1, "mean_absolute_difference_in_changes_between_members_as_percent_of_their_mean_size": 32.4}}}]}